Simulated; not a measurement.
{"material": "amorphous SiO₂/largely crystalline HfO₂ with an oxide layer of 75% Ta and 25% B", "family": "dipole layers between amorphous silica and largely crystalline hafnia", "design": {"dopant": "Ta", "codopant": "B", "share": 25}, "added_cations_1e14_per_cm2": {"B": 1.81, "Ta": 5.44}, "method": "Learned potentials made this structure. NEP89 quenched the two films, and PET-MAD relaxed them, and then, with every mass set to 25 u, melted the middle of the stack at 5000 K, held it at 3200 K for 4.5 ps, cooled it to 1400 K in 9 ps and then to 100 K, and relaxed it. r²SCAN at 500 eV (PAW, Γ point, dipole correction) then relaxed it for up to 12 steps, towards 0.12 eV/Å. Atoms tagged 0 stayed where the potentials put them, and those tagged 2 moved as one body. The undoped stacks' and crystalline oxides' values were calculated beforehand in the DFT code, with the same PAW files. A threshold shift is the vacuum step of a blank, which is the same stack with a layer of HfO₂, less this stack's.", "check_against_measurements": "This method missed its check: for six elements, differences between mean shifts were 0.32 V off, where 0.25 was allowed and predicting no change gives 0.44. That supports a large change's direction, and not its size. The other quantities are unchecked.", "limits": "There is no silicon channel, gate metal or fixed charge, and the layer was put at the interface by hand. The potentials have no explicit long-range electrostatics. PET-MAD's energies favour large dipoles more than r²SCAN's do, so it probably exaggerates differences between layers. The slab's free faces can set its gap. The melt's height is fixed by an assumed volume for each oxide, which the added thickness mostly repeats.", "note": "This is one small glass. Its step scatters from glass to glass by 0.6 to 1.2 V, depending on the layer, so only the mean of many is a prediction. A state's shares are as the DFT code divides it among the atoms, and another division would give other shares.", "zero_of_the_shifts": "The blank only adds HfO₂ to HfO₂, which should shift nothing, yet its vacuum step lies 0.26 ± 0.05 V from that of the stack with no layer, for an unknown cause. So the zero of these shifts is unsure by about that much, and those from the blank were mostly more negative than the measured ones. This layer's mean shift is negative from the blank and positive from the stack with no layer, so the calculation doesn't show which way it moves a threshold.", "threshold_shift_of_all_cells_V": {"mean": -0.189, "standard_error": 0.071, "cells": 127, "mean_from_the_stack_with_no_layer": 0.075}, "r2SCAN": {"vacuum_step_hafnia_less_silica_eV": -0.859, "slab_gap_eV": 3.835, "highest_filled_state_shares": {"O": 0.94, "Si": 0.0, "Hf": 0.06, "Ta": 0.0, "B": 0.0}, "lowest_empty_state_shares": {"O": 0.34, "Si": 0.01, "Hf": 0.07, "Ta": 0.57, "B": 0.0}, "threshold_shift_V": -0.749, "largest_force_left_eV_per_angstrom": 0.846, "dopants": {"B": {"effective_coordination_number": 3.12, "oxygen_bond_angstrom": 1.403, "share_of_its_oxygens_on_Si": 0.43, "share_of_its_oxygens_on_Hf": 0.43}, "Ta": {"effective_coordination_number": 4.77, "oxygen_bond_angstrom": 1.913, "share_of_its_oxygens_on_Si": 0.33, "share_of_its_oxygens_on_Hf": 0.48}}, "Si_O_Si_bridges": 41, "oxygens_on_one_Si": 14, "O_O_bonds": 0}, "structure_from_the_learned_potentials": {"cell_angstrom": [10.5, 10.5, 29.0], "elements": "O O O Si O Si O Si O O O Si Si O Si O Si O O Si O O O Si Si O O O Si Si O Si O Si O Si O Si O Si O O Si O Si O O O O Si O O O O O O O O O O Si O Si O Si O O O O O Si O Hf Hf O Hf O O O O O O Hf O Hf Hf O Hf O Hf O O O O O Hf Hf Hf O O Hf O Hf O O O O Hf Hf O O O Hf O O O Hf O O Hf O O O Hf O O O O O O Hf O Hf O O O Hf O O Hf O O Hf O O Ta Ta Ta O Ta O O O O O O O O Ta O O Ta O O O O B B O O", "tags": "11101001101000111110100100000011100101010110010010110101001111001000111022211212212212111122111211121212112121212212112221222121211121221212122111111111111111111111111111", "positions_angstrom": [[2.426, 5.99, 9.772], [5.828, 9.907, 11.909], [4.906, 0.097, 9.635], [3.048, 6.274, 8.258], [6.111, 3.526, 11.346], [3.704, 4.766, 5.793], [3.866, 1.414, 7.304], [6.089, 9.698, 10.322], [10.206, 9.861, 9.555], [5.513, 8.206, 5.178], [8.39, 10.372, 14.57], [8.765, 9.824, 6.111], [5.03, 0.634, 8.12], [2.208, 0.648, 5.355], [2.221, 9.654, 11.328], [6.084, 8.166, 9.895], [5.618, 7.066, 8.836], [9.058, 10.073, 12.018], [8.975, 1.825, 9.47], [8.962, 6.721, 6.302], [2.676, 5.775, 12.394], [8.94, 5.704, 7.582], [10.147, 10.12, 5.267], [1.793, 6.468, 11.213], [7.987, 1.631, 8.098], [7.657, 6.452, 5.332], [0.04, 3.918, 8.739], [5.44, 9.821, 7.229], [5.764, 9.775, 5.622], [8.961, 4.293, 8.379], [3.532, 10.072, 12.153], [8.952, 9.608, 10.491], [1.031, 1.513, 8.782], [3.611, 1.467, 5.703], [2.461, 5.691, 5.19], [8.708, 0.63, 13.189], [8.666, 0.412, 7.301], [0.811, 1.658, 12.444], [1.766, 6.825, 7.437], [1.045, 10.403, 8.847], [6.324, 6.992, 7.376], [8.019, 4.371, 9.658], [6.202, 2.469, 12.582], [6.371, 1.542, 8.171], [6.106, 6.777, 5.77], [9.557, 9.842, 17.831], [8.414, 3.063, 7.449], [5.112, 5.533, 5.367], [2.31, 9.92, 9.727], [1.471, 6.856, 5.828], [5.801, 5.688, 9.731], [7.561, 10.196, 9.885], [4.819, 0.511, 5.027], [7.521, 1.56, 12.58], [8.879, 8.308, 6.707], [4.879, 1.51, 12.53], [3.632, 4.993, 7.414], [3.628, 3.132, 5.381], [8.862, 7.984, 10.582], [1.102, 0.142, 11.926], [10.366, 6.614, 15.118], [7.123, 8.02, 15.694], [1.202, 9.896, 5.773], [1.726, 8.403, 5.294], [6.832, 4.796, 10.636], [1.096, 9.805, 7.378], [4.09, 7.516, 8.457], [7.354, 10.024, 5.294], [9.991, 1.591, 13.385], [0.47, 2.577, 11.124], [0.001, 2.479, 9.57], [10.402, 6.494, 5.56], [4.144, 9.385, 23.539], [9.4, 9.38, 23.552], [5.29, 0.632, 23.973], [3.172, 9.445, 19.815], [1.857, 4.171, 20.266], [0.364, 2.38, 22.155], [0.896, 3.124, 16.124], [5.616, 5.884, 22.154], [5.286, 4.134, 23.969], [4.223, 7.666, 20.073], [4.14, 5.881, 23.539], [8.146, 2.38, 21.968], [4.436, 10.438, 16.334], [1.481, 0.632, 22.437], [9.486, 4.062, 20.422], [0.485, 7.83, 18.259], [4.242, 0.533, 19.999], [8.592, 5.675, 19.764], [0.367, 9.382, 22.156], [8.142, 5.883, 21.968], [1.753, 0.657, 20.332], [6.825, 5.944, 18.664], [6.218, 3.22, 14.021], [1.476, 7.63, 22.433], [5.738, 7.693, 18.768], [3.28, 2.29, 19.813], [6.946, 7.896, 20.37], [2.85, 0.636, 23.912], [0.612, 0.769, 18.627], [0.043, 7.626, 23.967], [2.842, 5.854, 19.898], [5.286, 7.632, 23.97], [2.156, 1.979, 18.201], [7.103, 9.1, 18.17], [8.104, 0.632, 23.93], [8.043, 9.718, 16.449], [4.141, 2.381, 23.541], [4.383, 9.143, 17.899], [2.889, 5.878, 21.95], [9.692, 2.32, 18.183], [1.478, 4.13, 22.434], [2.895, 9.393, 21.952], [4.531, 1.966, 15.787], [5.621, 9.385, 22.16], [8.634, 2.316, 19.994], [7.036, 3.804, 19.968], [2.847, 4.133, 23.908], [9.398, 2.377, 23.551], [0.361, 5.879, 22.151], [1.62, 9.462, 18.368], [8.101, 7.632, 23.925], [6.732, 4.132, 22.45], [0.043, 4.129, 23.969], [7.206, 0.689, 20.258], [2.894, 2.38, 21.951], [1.415, 6.42, 14.691], [2.847, 7.634, 23.902], [2.605, 0.362, 15.814], [8.27, 9.522, 19.826], [9.452, 7.571, 19.514], [9.396, 5.878, 23.55], [9.721, 0.567, 20.12], [8.1, 4.131, 23.924], [8.15, 9.39, 21.969], [2.507, 2.296, 15.282], [0.048, 0.629, 23.972], [1.606, 7.524, 20.222], [6.736, 0.633, 22.454], [4.899, 2.572, 18.469], [5.62, 2.382, 22.161], [6.731, 7.633, 22.451], [2.05, 6.432, 17.878], [10.238, 7.603, 16.394], [3.17, 5.893, 14.257], [5.606, 4.254, 18.762], [8.968, 6.871, 12.08], [4.353, 4.364, 20.167], [9.761, 3.768, 16.717], [9.644, 7.234, 13.798], [9.567, 5.121, 18.037], [1.919, 8.082, 11.49], [6.108, 4.113, 16.81], [6.604, 0.711, 16.486], [4.936, 6.692, 13.81], [3.336, 4.194, 14.813], [4.283, 5.903, 18.136], [6.125, 8.089, 14.133], [5.074, 9.574, 14.645], [1.986, 2.194, 13.388], [6.39, 2.614, 15.808], [8.311, 2.809, 15.941], [7.386, 7.931, 12.81], [0.179, 6.171, 11.447], [7.685, 5.527, 11.829], [3.286, 6.37, 17.244], [4.719, 0.195, 12.228], [9.711, 5.165, 15.38], [3.612, 6.749, 16.017]]}, "structure_after_r2SCAN": {"cell_angstrom": [10.5, 10.5, 29.0], "elements": "O O O Si O Si O Si O O O Si Si O Si O Si O O Si O O O Si Si O O O Si Si O Si O Si O Si O Si O Si O O Si O Si O O O O Si O O O O O O O O O O Si O Si O Si O O O O O Si O Hf Hf O Hf O O O O O O Hf O Hf Hf O Hf O Hf O O O O O Hf Hf Hf O O Hf O Hf O O O O Hf Hf O O O Hf O O O Hf O O Hf O O O Hf O O O O O O Hf O Hf O O O Hf O O Hf O O Hf O O Ta Ta Ta O Ta O O O O O O O O Ta O O Ta O O O O B B O O", "tags": "11101001101000111110100100000011100101010110010010110101001111001000111022211212212212111122111211121212112121212212112221222121211121221212122111111111111111111111111111", "positions_angstrom": [[2.421, 6.004, 9.759], [5.863, 9.764, 11.961], [4.901, 0.098, 9.642], [3.048, 6.274, 8.258], [5.955, 3.491, 11.124], [3.704, 4.766, 5.793], [3.866, 1.414, 7.304], [6.055, 9.684, 10.327], [10.193, 9.845, 9.491], [5.513, 8.206, 5.178], [8.143, 10.45, 14.267], [8.765, 9.824, 6.111], [5.03, 0.634, 8.12], [2.208, 0.648, 5.355], [2.174, 9.677, 11.328], [6.062, 8.154, 9.9], [5.611, 7.068, 8.826], [9.073, 10.145, 11.878], [8.97, 1.821, 9.471], [8.962, 6.721, 6.302], [2.531, 5.89, 12.375], [8.94, 5.704, 7.582], [10.147, 10.12, 5.267], [1.681, 6.51, 11.131], [7.987, 1.631, 8.098], [7.657, 6.452, 5.332], [0.04, 3.918, 8.739], [5.44, 9.821, 7.229], [5.764, 9.775, 5.622], [8.961, 4.293, 8.379], [3.557, 9.804, 12.1], [8.923, 9.598, 10.395], [1.003, 1.527, 8.757], [3.611, 1.467, 5.703], [2.461, 5.691, 5.19], [8.621, 0.747, 12.962], [8.666, 0.412, 7.301], [0.803, 1.788, 12.482], [1.766, 6.825, 7.437], [1.038, 10.423, 8.834], [6.324, 6.992, 7.376], [7.999, 4.367, 9.632], [6.032, 2.446, 12.361], [6.371, 1.542, 8.171], [6.106, 6.777, 5.77], [9.405, 10.231, 17.534], [8.414, 3.063, 7.449], [5.112, 5.533, 5.367], [2.29, 9.98, 9.734], [1.471, 6.856, 5.828], [5.77, 5.682, 9.672], [7.513, 10.184, 9.837], [4.819, 0.511, 5.027], [7.438, 1.655, 12.33], [8.879, 8.308, 6.707], [4.792, 1.401, 12.36], [3.632, 4.993, 7.414], [3.628, 3.132, 5.381], [8.806, 7.97, 10.468], [1.212, 0.282, 11.999], [10.17, 6.964, 14.874], [6.639, 8.44, 15.497], [1.202, 9.896, 5.773], [1.726, 8.403, 5.294], [6.775, 4.769, 10.574], [1.096, 9.805, 7.378], [4.09, 7.516, 8.457], [7.354, 10.024, 5.294], [9.899, 1.663, 13.295], [0.474, 2.632, 11.107], [-0.005, 2.49, 9.572], [10.402, 6.494, 5.56], [3.884, 9.903, 23.197], [9.141, 9.898, 23.209], [5.03, 1.15, 23.631], [2.969, 9.961, 19.48], [1.637, 4.664, 19.881], [0.104, 2.898, 21.813], [0.587, 3.731, 15.806], [5.356, 6.402, 21.812], [5.027, 4.653, 23.626], [3.983, 8.159, 19.746], [3.88, 6.399, 23.197], [7.886, 2.898, 21.626], [4.238, 10.73, 15.922], [1.222, 1.15, 22.095], [9.241, 4.554, 20.089], [0.238, 8.361, 17.966], [3.959, 1.097, 19.672], [8.341, 6.155, 19.415], [0.107, 9.9, 21.814], [7.882, 6.402, 21.626], [1.48, 1.278, 19.947], [6.574, 6.439, 18.318], [6.003, 3.316, 13.736], [1.216, 8.149, 22.091], [5.515, 8.174, 18.45], [2.958, 2.834, 19.446], [6.7, 8.38, 20.05], [2.59, 1.155, 23.57], [0.338, 1.237, 18.269], [-0.216, 8.144, 23.624], [2.624, 6.369, 19.564], [5.026, 8.15, 23.628], [1.892, 2.448, 17.665], [6.912, 9.547, 17.896], [7.845, 1.15, 23.588], [7.867, 9.964, 16.176], [3.881, 2.899, 23.199], [4.185, 9.627, 17.61], [2.629, 6.396, 21.608], [9.409, 2.778, 17.829], [1.218, 4.648, 22.092], [2.635, 9.911, 21.61], [4.355, 2.242, 15.608], [5.362, 9.903, 21.818], [8.388, 2.815, 19.662], [6.78, 4.273, 19.607], [2.587, 4.651, 23.566], [9.138, 2.896, 23.209], [0.102, 6.397, 21.809], [1.414, 9.965, 18.077], [7.841, 8.151, 23.583], [6.472, 4.651, 22.108], [-0.217, 4.647, 23.627], [6.955, 1.183, 19.915], [2.634, 2.898, 21.608], [1.219, 6.53, 14.713], [2.587, 8.152, 23.56], [2.404, 0.666, 15.592], [8.036, 10.018, 19.54], [9.213, 8.036, 19.202], [9.136, 6.396, 23.208], [9.47, 1.058, 19.782], [7.84, 4.649, 23.582], [7.89, 9.908, 21.627], [2.316, 2.693, 15.426], [-0.212, 1.147, 23.63], [1.357, 8.032, 19.895], [6.476, 1.151, 22.112], [4.485, 3.161, 18.095], [5.361, 2.9, 21.819], [6.471, 8.151, 22.109], [1.834, 6.998, 17.57], [9.95, 8.034, 16.081], [3.004, 6.192, 14.198], [5.355, 4.768, 18.421], [8.933, 6.845, 11.94], [4.154, 4.926, 19.873], [9.417, 4.206, 16.338], [9.808, 7.588, 13.426], [9.226, 5.555, 17.674], [1.677, 8.132, 11.38], [6.123, 4.398, 16.579], [6.465, 0.992, 16.157], [4.746, 7.04, 13.593], [3.257, 4.581, 14.96], [4.052, 6.395, 17.773], [5.974, 8.403, 13.75], [4.878, 10.049, 14.094], [1.84, 2.483, 13.481], [6.244, 2.875, 15.543], [8.158, 3.036, 15.485], [7.403, 7.823, 12.771], [0.103, 6.076, 11.274], [7.607, 5.479, 11.78], [3.058, 6.961, 16.94], [4.677, 0.017, 12.496], [9.255, 5.637, 14.998], [3.402, 7.442, 15.74]]}, "run_times": ["melt and quench of 2 cells with the learned potential PET-MAD, 64 runs (170 atoms): 2,229 to 7,857 s each on 4 vCPUs (AMD EPYC, Intel Xeon).", "r²SCAN relaxation, 128 runs (170 atoms): 117 to 1,176 s each on 16 vCPUs (AMD EPYC, Intel Xeon).", "HSE06 single point, 4 runs (170 atoms): 427 to 1,407 s each on 16 vCPUs (AMD EPYC, Intel Xeon)."]}